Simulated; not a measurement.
{"formula": "CuFe5(PO4)6", "space_group": "R3", "property": "band gap and magnetic moments under pressure", "method": {"name": "r²SCAN+U (U = 2.5 eV on Fe), from cells of slightly less and more volume with the shape and atoms relaxed, at 0 K", "program": "dft", "known_error": "In our tests of r²SCAN on nine mostly stiff crystals without moments, the gap's dE/d ln V was on average 1.0 eV from the measured one and its dE/dP 7 meV per GPa, though a soft crystal's error per GPa can be many times that, and those tests say nothing of a magnet's slopes."}, "notes": ["The remaining notes are on the crystal's structure and ground state.", "r²SCAN binds monovalent Cu in oxides too weakly against divalent Cu and the metal, by about 0.1 eV for each Cu atom in our test against measurement. So it makes Cu₂O unstable against CuO and Cu, though the real one is stable.", "r²SCAN+U can choose the wrong magnetic order, or give one to a crystal that really has none."], "caution": "Some of these results are doubtful; see the notes after them.", "structure": {"cell": {"a": 8.55, "c": 20.086}, "sites": [["Cu", "3a", 0, 0, 0.0022], ["Fe", "3a", 0, 0, 0.1465], ["Fe", "3a", 0, 0, 0.2923], ["Fe", "3a", 0, 0, 0.4999], ["Fe", "3a", 0, 0, 0.6463], ["Fe", "3a", 0, 0, 0.7932], ["P", "9b", -0.0008, 0.7006, 0.3956], ["P", "9b", 0.038, 0.3702, 0.5645], ["O", "9b", 0.0056, 0.1748, 0.5747], ["O", "9b", 0.0046, 0.2038, 0.9614], ["O", "9b", 0.0119, 0.8355, 0.0742], ["O", "9b", 0.0092, 0.8051, 0.4578], ["O", "9b", 0.1389, 0.6776, 0.0002], ["O", "9b", 0.1453, 0.4613, 0.5027], ["O", "9b", 0.1651, 0.6745, 0.385], ["O", "9b", 0.1683, 0.4855, 0.885]], "relaxed_in": "r²SCAN+U (U = 2.5 eV on Fe)", "starting_structure": "a calculated one from the Alexandria database"}, "values": {"gap_slope_with_pressure_meV_per_GPa": null, "gap_slope_with_log_volume_eV": null, "least_direct_gap_slope_with_log_volume_eV": -2.74, "log_moment_slope_with_log_volume": 0.02, "hydrostatic_bulk_modulus_GPa": 151}, "ground_state": {"method": "r²SCAN+U", "program": "dft", "energy_above_hull_meV_per_atom": 58, "band_gap_eV": 1.07, "magnetic_order": "ferrimagnetic"}, "notes_on_the_results": {"notes": ["With 2% less and more volume (steps of 0.02 in ln V), and the shape and atoms relaxed, in the same magnetic order, the pressure changes by +3.16 and −2.88 GPa, which is a bulk modulus of 151 GPa. Each 1% of volume changes a by 0.28% and c by 0.43%.", "The r²SCAN+U gap changes by +64 meV when squeezed and by −83 meV when stretched. Those make no single slope, as the top of the valence bands moves to another k-point when squeezed. The squeezed side alone gives a dE/d ln V of −3.21 eV and the stretched side −4.13, and neither counts as a result.", "The least direct gap changes by +54 meV when squeezed and by −55 meV when stretched, so its dE/d ln V is −2.74 eV and its dE/dP is 18.1 meV per GPa.", "The integral of the spin density's size, which is 0.70 μB per atom, changes by −0.05% when squeezed and by +0.04% when stretched, so d ln m/d ln V is 0.02. The net moment doesn't change.", "The remaining notes are on the crystal's structure and ground state.", "The crystal has moments on Cu, which has no U, and in our tests on such compounds the gap in r²SCAN+U was typically a third of HSE06's."]}, "run_times": {"this_property": ["r²SCAN+U relaxation in a fixed cell, 5 runs (36 atoms, 98 k-points, spin-polarised): from 44 s (1 step) to 3.0 min (6 steps) on 16 vCPUs, summing to 8.5 min.", "r²SCAN+U single point with band energies, 3 runs (36 atoms, 98 k-points, spin-polarised): from 31 s (bands at 16 k-points) to 79 s (bands at 32 k-points) on 16 vCPUs, summing to 2.7 min.", "Together these used 3.0 vCPU-hours."]}}